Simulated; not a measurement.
{"formula": "CaC2O4", "space_group": "Pmna", "property": "point defect", "of": {"defect": "N on O's site", "site": ["O", "8i", 0.1815, 0.0502, 0.3872]}, "method": {"name": "r²SCAN supercell at one k-point, searched from several starting structures in PBEsol, corrected for its size, and set against HSE06's band edges", "program": "VASP 6.6.1, with our DFT code for the band edges and the permittivity, and pydefect 0.10.1 for the correction", "known_error": "Twenty-four acceptors' levels were 0.26 eV from measured ones on average, and mostly too deep; formation energies were 0.5 eV off for Schottky and Frenkel pairs, nearly all in halides, and a like calculation of neutral oxygen vacancies was 0.8 eV off."}, "notes": ["The remaining notes are on the crystal's structure and ground state.", "The gap in r²SCAN is typically 20 to 30% too narrow, by our tests."], "caution": "Some of these results are doubtful; see the notes after them.", "structure": {"cell": {"a": 7.375, "b": 6.198, "c": 9.56}, "sites": [["Ca", "4h", 0, 0.0911, 0.1797], ["C", "4e", 0.3943, 0, 0], ["C", "4h", 0, 0.4335, 0.9307], ["O", "4h", 0, 0.2311, 0.9459], ["O", "4h", 0, 0.4667, 0.182], ["O", "8i", 0.1815, 0.0502, 0.3872]], "relaxed_in": "r²SCAN", "starting_structure": "a calculated one from the Materials Project"}, "values": {"host_band_gap_eV": 4.93, "stable_charges": [1, 0, -1], "transition_levels": [{"charges": "+1/0", "above_valence_band_eV": 2.6, "below_conduction_band_eV": 2.33}, {"charges": "0/-1", "above_valence_band_eV": 3.06, "below_conduction_band_eV": 1.87}], "formation_energy_with_fermi_level_at_valence_band_top_eV": {"+1": 0.67, "0": 3.27, "-1": 6.33}, "formation_energy_with_fermi_level_in_mid_gap_eV": 3.13, "growth_for_these_energies": {"favours_the_defect": "most", "chemical_potentials_from_elements_at_0_K_eV": {"N": -1.03, "O": -2.05}, "in_equilibrium_with": ["the phases into which the crystal would decompose, in its place", "elemental C", "N₂ gas at 1000 K and 1 bar", "solid CO₂ from the Materials Project"]}, "unpaired_electrons": {"+1": 0, "0": 1, "-1": 0}, "capture_of_a_carrier": {"charge_before": -1, "captures": "hole", "zero_phonon_line_eV": 3.06, "relaxation_energy_eV": 1.02, "mean_phonon_energy_meV": 94, "huang_rhys_factor": 10.9, "classical_barrier_to_nonradiative_capture_eV": 1.01, "emission_peak_if_radiative_eV": 2.03, "emission_width_at_300_K_eV": 0.75}}, "ground_state": {"method": "r²SCAN", "program": "our DFT code", "energy_above_hull_meV_per_atom": 70, "magnetic_order": "none"}, "notes_on_the_results": {"notes": ["Charges from +1 to −1 were calculated, in a supercell of 56 atoms whose images lie 9.6 Å apart. There, at one mean-value k-point, away from Γ, VASP relaxed eleven defect structures with PBEsol, and then, with r²SCAN, the best at each charge that the defect held. A relaxation stops, often at its first step in the second functional, once it is predicted to gain under 4 meV more in the first or 8 meV in the second, and that gain is counted. One that runs out of steps may have up to 50 meV left. The size correction (after Kumagai and Oba) uses a static permittivity of 4.1 to 4.5 by axis. Of three sites it is on the one that is lowest at a charge of −1, by 0.52 and 0.71 eV in PBEsol. Its other charges were started only there, and on another site its levels may differ. Of the six sites that O has, only three were calculated.", "Aligned by the mean electrostatic potential, HSE06's valence-band top lies 0.84 eV below r²SCAN's, and its conduction-band bottom 0.51 eV above r²SCAN's, whose gap is 3.57 eV with the supercell's settings. Unless it is said below, a deep level stays put while those edges move, so its depth changes by that edge's shift.", "At a charge of −1, it has 1 C at 1.26 Å, where O had 1 C at 1.25 Å. At a charge of 0, with one unpaired electron and 75% of the atoms' spin on one N, it has 1 C at 1.28 Å, where O had 1 C at 1.25 Å. At a charge of +1, it has 1 C at 1.18 Å, where O had 1 C at 1.25 Å, and one C atom has moved 0.9 Å off its site.", "These energies put the crystal 70 meV per atom above its competing phases of other formulas, so it is taken as level with them, which narrows the chemical potentials' range or fixes them.", "At a charge of −1 the defect can capture a hole from the valence-band top, which frees 3.06 eV. The atoms then move, by 1.9 amu^½ Å in mass-weighted distance, and give 1.02 eV to phonons, so the emission peaks at 2.03 eV. Of that relaxation, 0.43 eV is the correction for the cell's size, mostly for the ions' polarisation beyond it. The motion and its forces are only those within the cell. By the forces that set off that motion, the phonons' mean energy is 94 meV, and so the Huang–Rhys factor is 11. That makes the band 0.73 eV wide at half its height in the cold, and 0.75 eV at 300 K. The two states' parabolas cross 1.0 eV up, which is the classical barrier to capture without light. Any error in HSE06's gap passes into these energies. Stiff modes rule the phonons' mean energy, so the Huang–Rhys factor is a lower bound. The hole is taken from its band's edge, though by this method it first traps itself in this crystal, by 1.29 eV, which would lower the zero-phonon line by as much. In our tests in GaN, this method's emission peaks were 0.15 to 0.9 eV too low.", "N₂ and O₂ are taken as no richer than at 1000 K and 1 bar, and all else is at 0 K. No growth is in equilibrium with so unstable a crystal. Its own atoms' chemical potentials are on average 0.07 eV higher than those that are used, and one element's may be many times that, which would shift the formation energies, but not the levels.", "Only the nearest neighbours are listed, so longer bonds may be left out. HSE06 often makes so wide a gap too narrow, by a few tenths of an eV or, in the widest, by over 2 eV, so levels may lie further from one edge or both than is given, and one just inside the true gap may be missed. The edges' error also passes into the formation energies of charged states, and of those with a shallow or localised carrier.", "The remaining notes are on the crystal's structure and ground state.", "The crystal's relaxation began in space group P2/m with 28 atoms in the primitive cell, and ended within 0.03 Å of the higher symmetry of space group Pmna.", "Learned potentials relaxed some other structures of this formula and put them higher, and DFT didn't calculate them, so one may still be lower."]}, "run_times": {"this_property": ["Our DFT code, r²SCAN single point (28 atoms, 24 k-points): 14 s on 4 vCPUs (AMD EPYC).", "Our DFT code, r²SCAN single point (28 atoms, 90 k-points): 12 s on 16 vCPUs (AMD EPYC).", "Our DFT code, HSE06 single point with band energies (28 atoms, 12 k-points, bands at 1 k-point): 77 s on 16 vCPUs (AMD EPYC).", "Our DFT code, r²SCAN single point with band energies (28 atoms, 54 k-points, bands at 4 k-points): 9 s on 16 vCPUs (AMD EPYC).", "Our DFT code, r²SCAN DFPT Γ-point phonons, permittivity and Born charges with their ground state (28 atoms, 24 k-points): 17 min on 16 vCPUs (AMD EPYC).", "pydefect, finite-size charge corrections, 11 runs: 2 to 3 s each on 4 vCPUs (AMD EPYC), summing to 29 s.", "Its runs, timed or not, include those on the perfect crystal, and any on an element, but not those behind its hull of competing phases."]}}